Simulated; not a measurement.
{"formula": "LiCr(PO4)F", "space_group": "P-1", "property": "refractive index and optical absorption", "method": {"name": "r²SCAN+U by independent particles, moved to HSE06's gap, without excitons, local fields, phonons or spin–orbit coupling", "program": "dft", "known_error": "We have no test on magnets, and in our tests on 54 other crystals with direct gaps over 1.2 eV, it missed the refractive index measured below the gap by 3% on average."}, "notes": ["In a magnet one shift for all transitions is crude, and those within an ion's own shell, which colour many such crystals, are missing.", "The onsets share the error of HSE06's gap. In our tests on 44 magnetic insulators of 3d metals, HSE06 missed the measured gap, mostly an edge of absorption, by 0.7 eV on average, and was usually too wide.", "Coordinates of k are in the reciprocal axes of the conventional cell.", "The remaining notes are on the crystal's structure and ground state.", "In our tests on oxides, the gap in r²SCAN with a U missed measured ones by 0.5 eV on average, and was about as often too wide as too narrow.", "r²SCAN+U can choose the wrong magnetic order, or give one to a crystal that really has none."], "caution": "The crystal's structure or ground state is in some doubt; see the notes after the results.", "structure": {"cell": {"a": 5.122, "b": 5.272, "c": 7.129, "alpha": 106.96, "beta": 108.29, "gamma": 98.35}, "sites": [["Li", "2i", 0.2708, 0.6165, 0.195], ["Cr", "1a", 0, 0, 0], ["Cr", "1b", 0, 0, 0.5], ["P", "2i", 0.3215, 0.6422, 0.7612], ["O", "2i", 0.1151, 0.6628, 0.8827], ["O", "2i", 0.2541, 0.7859, 0.6022], ["O", "2i", 0.3098, 0.3385, 0.6563], ["O", "2i", 0.3702, 0.2399, 0.0767], ["F", "2i", 0.1272, 0.9349, 0.2639]], "relaxed_in": "r²SCAN+U (U = 1 eV on Cr)", "starting_structure": "a calculated one from the Materials Project"}, "values": {"refractive_index_at_long_wavelengths": 1.71, "electronic_permittivity": 2.91, "refractive_index_at_589_nm": 1.73, "refractive_index_at_589_nm_by_polarisation": {"at 9° from c": 1.68, "at 27° from a": 1.74, "perpendicular to the ac plane": 1.76}, "birefringence_at_long_wavelengths": 0.078, "birefringence_at_589_nm": 0.086, "abbe_number": 45, "onset_of_direct_absorption_at_1_per_μm_eV": 4.77, "onset_above_band_gap_eV": 0.56, "onset_of_direct_absorption_at_10_per_μm_eV": 5.41, "direct_absorption_at_589_nm_per_μm": 0, "efficiency_of_an_ideal_solar_cell_0.5_μm_thick_by_direct_absorption_percent": 0.0}, "ground_state": {"method": "r²SCAN+U", "program": "dft", "energy_above_hull_meV_per_atom": 0, "magnetic_order": "ferromagnetic", "kind_of_order_is_decided_in_this_method": false}, "notes_on_the_results": {"notes": ["Every transition is moved up by 1.59 eV, which makes the least direct gap 4.25 eV, as in HSE06. The band gap in HSE06 is 4.20 eV, and without phonons nothing is absorbed between the two.", "The transition across r²SCAN+U's least direct gap, at the zone-boundary point k = (0.5, −0.5, 0), is forbidden or nearly so: its Kane energy 2|p|²/m is under 0.01 eV. The first transition at that point whose mean Kane energy is 1 eV or more lies 2.85 eV higher.", "Direct absorption that is under 1 per μm, but can still matter in a thick piece, begins at the least direct gap of 4.25 eV.", "Some polarisation reaches 1 per μm at 4.63 eV, and at 5.05 eV all of them do, a spread of 0.43 eV. The first polarisation lies at 61° from b and the last at 22° from b, 83° apart.", "Up to 11 eV, the mean ε₂, smoothed by 0.1 eV, has peaks of 2.5 at 7.1 eV and 2.0 at 8.2 eV.", "The remaining notes are on the crystal's structure and ground state.", "The magnetic order is undecided, since the lowest states are too close to rank with confidence.", "The gap depends on the order: in r²SCAN+U and on the same k-points, another state, with opposed spins and no net moment, has a gap that is 0.26 eV wider."]}, "run_times": {"this_property": ["HSE06 single point with band energies (16 atoms, 45 k-points, bands at 10 k-points, spin-polarised): 24 s on 16 vCPUs (AMD EPYC).", "r²SCAN+U single point with independent-particle optics (16 atoms, 288 k-points, 72-point k-mesh for the optics, 107 bands, k·p interpolation between the k-points, spin-polarised): 31 s on 16 vCPUs (AMD EPYC).", "r²SCAN+U single point with independent-particle optics (16 atoms, 288 k-points, 1 k-point for the optics, 34 empty bands, spin-polarised): 70 s on 16 vCPUs (Intel Xeon).", "Together these used 33 vCPU-minutes."]}}